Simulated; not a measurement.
{"material": "amorphous SiO₂/largely crystalline HfO₂ with an oxide layer of 75% Na and 25% In", "family": "dipole layers between amorphous silica and largely crystalline hafnia", "design": {"dopant": "In", "codopant": "Na", "share": 75}, "added_cations_1e14_per_cm2": {"In": 1.81, "Na": 5.44}, "method": "Learned potentials made this structure. NEP89 quenched the two films, and PET-MAD relaxed them, and then, with every mass set to 25 u, melted the middle of the stack at 5000 K, held it at 3200 K for 4.5 ps, cooled it to 1400 K in 9 ps and then to 100 K, and relaxed it. r²SCAN at 500 eV (PAW, Γ point, dipole correction) then relaxed it for up to 12 steps, towards 0.12 eV/Å. Atoms tagged 0 stayed where the potentials put them, and those tagged 2 moved as one body. The undoped stacks' and crystalline oxides' values were calculated beforehand in the DFT code, with the same PAW files. A threshold shift is the vacuum step of a blank, which is the same stack with a layer of HfO₂, less this stack's.", "check_against_measurements": "This method missed its check: for six elements, differences between mean shifts were 0.32 V off, where 0.25 was allowed and predicting no change gives 0.44. That supports a large change's direction, and not its size. The other quantities are unchecked. No measured shift was compared for In. No measured shift was compared for Na.", "limits": "There is no silicon channel, gate metal or fixed charge, and the layer was put at the interface by hand. The potentials have no explicit long-range electrostatics. PET-MAD's energies favour large dipoles more than r²SCAN's do, so it probably exaggerates differences between layers. The slab's free faces can set its gap. The melt's height is fixed by an assumed volume for each oxide, which the added thickness mostly repeats.", "note": "This is one small glass. Its step scatters from glass to glass by 0.6 to 1.2 V, depending on the layer, so only the mean of many is a prediction. A state's shares are as the DFT code divides it among the atoms, and another division would give other shares.", "zero_of_the_shifts": "The blank only adds HfO₂ to HfO₂, which should shift nothing, yet its vacuum step lies 0.26 ± 0.05 V from that of the stack with no layer, for an unknown cause. So the zero of these shifts is unsure by about that much, and those from the blank were mostly more negative than the measured ones.", "threshold_shift_of_all_cells_V": {"mean": -1.382, "standard_error": 0.087, "cells": 126, "mean_from_the_stack_with_no_layer": -1.115}, "r2SCAN": {"vacuum_step_hafnia_less_silica_eV": 0.269, "slab_gap_eV": 2.659, "highest_filled_state_shares": {"O": 0.93, "Si": 0.0, "Hf": 0.07, "In": 0.0, "Na": 0.0}, "lowest_empty_state_shares": {"O": 0.54, "Si": 0.05, "Hf": 0.05, "In": 0.32, "Na": 0.04}, "threshold_shift_V": -2.093, "largest_force_left_eV_per_angstrom": 0.043, "dopants": {"In": {"effective_coordination_number": 4.23, "oxygen_bond_angstrom": 2.1, "share_of_its_oxygens_on_Si": 0.5, "share_of_its_oxygens_on_Hf": 0.62}, "Na": {"effective_coordination_number": 3.91, "oxygen_bond_angstrom": 2.413, "share_of_its_oxygens_on_Si": 0.67, "share_of_its_oxygens_on_Hf": 0.46}}, "Si_O_Si_bridges": 44, "oxygens_on_one_Si": 9, "O_O_bonds": 0}, "structure_from_the_learned_potentials": {"cell_angstrom": [10.5, 10.5, 28.0], "elements": "O Si O O O O O O Si Si O O O Si O O O Si O O Si O O O Si Si O Si Si Si Si O O O O O O Si Si O Si O Si O O O O O Si Si O O O Si O O O Si O O Si O Si O O Si Si O O O O O Hf O O O Hf O O O O O O O O O Hf O Hf O O O O O O O Hf O O O O O Hf O Hf O O O Hf O Hf Hf Hf O O O Hf O Hf Hf O O O Hf Hf O Hf O Hf O O Hf O O O Hf O Hf Hf Hf O Hf O O O O In O In O Na O O Na Na Na Na Na", "tags": "11000011000111110101000110110001100010001001010111000100100101010110100021211122221122221212212211122111121222221212111121122122212211111212211111111111111111", "positions_angstrom": [[0.487, 1.861, 12.568], [0.861, 1.097, 9.155], [7.84, 9.416, 5.538], [8.157, 5.403, 7.327], [1.144, 0.239, 5.784], [3.814, 4.537, 5.525], [8.42, 8.889, 11.882], [6.851, 0.912, 9.532], [5.002, 1.686, 6.06], [2.759, 5.348, 6.488], [5.724, 2.92, 5.314], [7.22, 3.98, 14.51], [4.383, 0.013, 9.678], [3.594, 1.315, 10.532], [8.648, 4.424, 12.269], [4.164, 6.452, 12.139], [7.448, 3.324, 8.835], [9.704, 5.084, 11.277], [1.737, 1.59, 7.906], [3.878, 0.702, 12.058], [8.158, 5.497, 5.699], [0.932, 2.723, 5.586], [3.029, 6.828, 5.906], [9.272, 4.953, 9.715], [9.898, 8.232, 11.649], [9.995, 9.21, 8.59], [10.167, 8.673, 10.096], [1.05, 2.752, 11.374], [6.322, 9.556, 6.104], [4.019, 7.942, 6.522], [8.679, 4.283, 8.377], [5.2, 5.561, 9.893], [0.665, 4.353, 11.498], [1.177, 5.092, 6.386], [6.14, 9.698, 7.722], [0.122, 8.522, 5.541], [2.637, 2.717, 11.043], [4.744, 5.787, 8.384], [5.435, 4.437, 5.768], [9.903, 0.354, 8.639], [5.484, 5.825, 11.526], [5.652, 0.36, 5.443], [0.051, 3.935, 6.164], [6.021, 4.411, 12.146], [9.838, 3.474, 7.559], [4.832, 2.472, 10.014], [8.956, 8.503, 7.577], [2.03, 0.499, 10.131], [3.967, 0.637, 13.675], [6.116, 2.298, 9.009], [4.578, 7.365, 7.958], [5.369, 8.294, 5.69], [9.338, 4.465, 5.21], [6.883, 8.44, 11.622], [8.583, 6.984, 5.299], [2.973, 9.179, 6.431], [0.201, 2.315, 10.024], [1.333, 9.26, 6.388], [5.412, 1.902, 7.605], [7.514, 2.16, 12.483], [9.041, 8.372, 5.956], [9.914, 6.621, 11.625], [1.845, 1.586, 6.287], [6.756, 6.839, 11.695], [5.596, 4.886, 7.331], [7.311, 3.721, 12.895], [5.88, 10.098, 9.257], [3.397, 1.702, 5.877], [3.818, 9.597, 14.212], [3.217, 5.222, 8.07], [0.969, 8.95, 7.945], [6.674, 5.241, 5.07], [6.448, 7.806, 22.504], [1.235, 6.38, 18.802], [10.404, 6.068, 22.877], [0.226, 2.395, 15.608], [7.669, 5.505, 15.864], [8.751, 2.414, 19.222], [2.346, 9.564, 22.924], [5.151, 9.555, 22.874], [2.665, 4.308, 21.1], [10.445, 4.319, 20.914], [10.001, 0.655, 17.666], [6.308, 10.318, 18.558], [2.347, 6.058, 22.918], [7.92, 0.809, 21.113], [6.446, 0.807, 22.5], [7.592, 9.56, 22.93], [1.876, 4.453, 19.064], [10.451, 0.81, 20.917], [6.26, 5.65, 17.288], [10.396, 2.571, 22.868], [2.67, 0.809, 21.109], [1.032, 9.806, 15.356], [5.201, 7.8, 20.915], [7.923, 7.813, 21.119], [2.905, 9.953, 16.06], [3.809, 6.0, 19.273], [8.972, 9.455, 19.318], [5.194, 4.305, 20.908], [2.34, 2.563, 22.919], [1.217, 9.096, 18.866], [0.955, 0.599, 18.902], [2.528, 0.712, 17.688], [0.427, 0.965, 14.366], [10.453, 7.825, 20.924], [4.867, 3.655, 16.088], [7.917, 4.315, 21.107], [3.785, 6.058, 21.391], [7.588, 2.56, 22.919], [9.035, 6.063, 21.403], [1.197, 4.312, 22.497], [5.962, 2.073, 16.1], [5.2, 0.802, 20.912], [2.909, 4.513, 17.448], [5.15, 6.051, 22.869], [10.06, 7.684, 18.692], [8.067, 7.074, 14.766], [2.831, 7.786, 18.73], [4.85, 4.333, 18.009], [5.146, 2.558, 22.866], [9.149, 4.616, 16.714], [4.702, 0.579, 16.584], [1.203, 7.813, 22.507], [1.197, 0.812, 22.502], [3.242, 8.194, 16.85], [3.786, 9.559, 21.396], [7.592, 6.056, 22.928], [9.03, 2.564, 21.394], [9.055, 10.497, 14.317], [10.402, 9.571, 22.888], [3.781, 2.559, 21.389], [3.594, 2.715, 19.316], [5.822, 2.492, 18.14], [0.809, 2.856, 18.505], [9.625, 2.802, 17.283], [7.887, 1.703, 16.693], [6.443, 4.308, 22.496], [8.058, 0.628, 18.624], [9.039, 9.564, 21.408], [2.671, 7.811, 21.112], [4.568, 0.844, 18.667], [5.435, 1.262, 14.162], [8.881, 6.308, 19.334], [2.672, 1.292, 14.451], [3.822, 9.494, 19.326], [7.246, 0.364, 13.437], [9.751, 7.828, 16.795], [9.701, 8.476, 14.887], [6.429, 8.865, 10.133], [2.531, 2.934, 16.018], [0.309, 8.711, 12.868], [6.118, 9.27, 12.768], [2.83, 5.015, 10.805], [8.672, 1.576, 10.614], [3.004, 8.865, 11.832], [4.962, 7.645, 14.122], [6.696, 7.541, 19.112]]}, "structure_after_r2SCAN": {"cell_angstrom": [10.5, 10.5, 28.0], "elements": "O Si O O O O O O Si Si O O O Si O O O Si O O Si O O O Si Si O Si Si Si Si O O O O O O Si Si O Si O Si O O O O O Si Si O O O Si O O O Si O O Si O Si O O Si Si O O O O O Hf O O O Hf O O O O O O O O O Hf O Hf O O O O O O O Hf O O O O O Hf O Hf O O O Hf O Hf Hf Hf O O O Hf O Hf Hf O O O Hf Hf O Hf O Hf O O Hf O O O Hf O Hf Hf Hf O Hf O O O O In O In O Na O O Na Na Na Na Na", "tags": "11000011000111110101000110110001100010001001010111000100100101010110100021211122221122221212212211122111121222221212111121122122212211111212211111111111111111", "positions_angstrom": [[0.344, 1.886, 12.409], [0.819, 1.134, 9.136], [7.84, 9.416, 5.538], [8.157, 5.403, 7.327], [1.144, 0.239, 5.784], [3.814, 4.537, 5.525], [8.355, 8.96, 11.746], [6.804, 0.925, 9.55], [5.002, 1.686, 6.06], [2.759, 5.348, 6.488], [5.724, 2.92, 5.314], [7.088, 4.095, 14.463], [4.287, 0.125, 9.509], [3.533, 1.37, 10.449], [8.59, 4.497, 12.265], [4.105, 6.515, 12.146], [7.448, 3.324, 8.835], [9.652, 5.127, 11.268], [1.737, 1.59, 7.906], [3.834, 0.749, 11.943], [8.158, 5.497, 5.699], [0.932, 2.723, 5.586], [3.029, 6.828, 5.906], [9.244, 4.995, 9.7], [9.814, 8.262, 11.602], [9.995, 9.21, 8.59], [10.182, 8.652, 10.068], [0.981, 2.805, 11.279], [6.322, 9.556, 6.104], [4.019, 7.942, 6.522], [8.679, 4.283, 8.377], [5.169, 5.61, 9.897], [0.616, 4.402, 11.471], [1.177, 5.092, 6.386], [6.14, 9.698, 7.722], [0.122, 8.522, 5.541], [2.57, 2.774, 10.953], [4.744, 5.787, 8.384], [5.435, 4.437, 5.768], [9.903, 0.354, 8.639], [5.431, 5.907, 11.529], [5.652, 0.36, 5.443], [0.051, 3.935, 6.164], [5.955, 4.479, 12.102], [9.838, 3.474, 7.559], [4.796, 2.541, 9.977], [8.956, 8.503, 7.577], [1.946, 0.537, 10.134], [3.839, 0.819, 13.555], [6.101, 2.322, 9.016], [4.578, 7.365, 7.958], [5.369, 8.294, 5.69], [9.338, 4.465, 5.21], [6.798, 8.516, 11.642], [8.583, 6.984, 5.299], [2.973, 9.179, 6.431], [0.143, 2.394, 9.918], [1.333, 9.26, 6.388], [5.412, 1.902, 7.605], [7.448, 2.254, 12.442], [9.041, 8.372, 5.956], [9.843, 6.661, 11.617], [1.845, 1.586, 6.287], [6.702, 6.913, 11.68], [5.596, 4.886, 7.331], [7.234, 3.805, 12.857], [5.797, 10.144, 9.237], [3.397, 1.702, 5.877], [3.7, 9.797, 14.129], [3.217, 5.222, 8.07], [0.969, 8.95, 7.945], [6.674, 5.241, 5.07], [6.21, 8.139, 22.265], [1.028, 6.698, 18.605], [10.166, 6.401, 22.639], [0.065, 2.701, 15.396], [7.52, 5.771, 15.7], [8.524, 2.734, 18.974], [2.108, 9.897, 22.686], [4.912, 9.888, 22.635], [2.426, 4.641, 20.862], [10.207, 4.652, 20.675], [9.81, 0.96, 17.436], [6.088, 10.678, 18.324], [2.108, 6.391, 22.68], [7.682, 1.142, 20.874], [6.208, 1.14, 22.262], [7.354, 9.893, 22.692], [1.647, 4.742, 18.833], [10.213, 1.144, 20.678], [6.051, 5.976, 17.036], [10.158, 2.904, 22.629], [2.432, 1.142, 20.871], [0.91, 10.028, 15.227], [4.963, 8.134, 20.677], [7.685, 8.146, 20.881], [2.766, 10.225, 15.957], [3.605, 6.308, 19.023], [8.754, 9.757, 19.076], [4.956, 4.638, 20.669], [2.102, 2.896, 22.681], [1.007, 9.411, 18.598], [0.75, 0.914, 18.696], [2.331, 1.052, 17.494], [0.274, 1.178, 14.284], [10.215, 8.158, 20.686], [4.627, 4.001, 15.821], [7.679, 4.648, 20.869], [3.546, 6.391, 21.152], [7.349, 2.893, 22.68], [8.797, 6.396, 21.165], [0.958, 4.645, 22.259], [5.766, 2.444, 15.894], [4.961, 1.135, 20.674], [2.632, 4.846, 17.188], [4.911, 6.384, 22.631], [9.85, 7.981, 18.492], [7.9, 7.28, 14.535], [2.619, 8.093, 18.534], [4.582, 4.686, 17.745], [4.907, 2.892, 22.628], [9.015, 4.925, 16.542], [4.513, 0.908, 16.379], [0.964, 8.146, 22.269], [0.959, 1.145, 22.263], [3.115, 8.439, 16.666], [3.548, 9.892, 21.157], [7.354, 6.39, 22.69], [8.792, 2.897, 21.155], [8.95, 10.66, 14.186], [10.164, 9.904, 22.65], [3.543, 2.892, 21.151], [3.355, 3.088, 19.07], [5.586, 2.871, 17.894], [0.585, 3.139, 18.306], [9.432, 3.088, 17.072], [7.684, 1.995, 16.466], [6.204, 4.641, 22.257], [7.851, 0.934, 18.394], [8.801, 9.897, 21.169], [2.433, 8.144, 20.874], [4.346, 1.193, 18.453], [5.282, 1.504, 14.001], [8.629, 6.632, 19.096], [2.523, 1.508, 14.251], [3.589, 9.838, 19.084], [7.082, 0.521, 13.467], [9.515, 8.041, 16.592], [9.58, 8.66, 14.71], [6.234, 8.928, 10.184], [2.349, 3.39, 15.598], [0.241, 8.764, 12.799], [6.098, 9.335, 12.829], [2.814, 5.06, 10.87], [8.682, 1.48, 10.704], [2.644, 8.89, 12.15], [4.872, 7.819, 14.231], [6.484, 7.813, 18.862]]}, "run_times": ["melt and quench of 2 cells with the learned potential PET-MAD, 64 runs (158 atoms): 2,750 to 7,012 s each on 4 vCPUs (AMD EPYC, Intel Xeon).", "r²SCAN relaxation, 126 runs (158 atoms): 117 to 786 s each on 16 vCPUs (AMD EPYC, Intel Xeon).", "HSE06 single point, 4 runs (158 atoms): 365 to 646 s each on 16 vCPUs (AMD EPYC)."]}